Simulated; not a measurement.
{"step": "MoO2I2* → MoOI2* + O*", "covered_by": "C2H5*, 4 in the cell, or 3.6 a nm²", "face": "Mo(110)", "about": "Part of a network of reactions for the thermal atomic layer deposition of Mo on itself. The slab was cut from the crystal at rev-vdW-DF2's lattice (a = 3.149 Å), and is 6.7 Å thick, with its lowest 50% of atoms held. In rev-vdW-DF2's tests of this slab with Cl, CO and an adatom, a finer k-mesh than the energies' moved an energy of adsorption by up to 0.03 eV (1.5%), a wider cell (where the site was the same) by 0.02 eV (0.8%), and more held layers by 0.02 eV (0.9%), where the percentages are of those energies' mean size. ", "method": "Plane-wave PAW DFT in our DFT code. rev-vdW-DF2 made the structures and vibrations, from starts that learned potentials proposed, and r²SCAN+rVV10, optB88-vdW and RPBE are single points on those structures. optB88-vdW is close kin to rev-vdW-DF2, so their agreement shows little. RPBE has no dispersion, so it binds large fragments too weakly, to the slab and to each other. A star marks what is adsorbed. Energies are electronic, with no zero-point energy unless they say so. PET-MAD ran with D3 dispersion. The slab is Mo64, with its lowest 32 atoms held, in a cell of 1.12 nm² by 25 Å, with a dipole correction. Its k-mesh is 2×2 shifted for structures and 3×3 for energies, which are extrapolated from a Gaussian smearing of 0.2 eV. Each energy had a search for lower electronic states. rev-vdW-DF2's also tested for a magnet, and the other methods have spin only where it found one. In a bond or a structure the slab's atoms are marked (s) and the layer's (l), and z is from the slab's highest atom under the layer alone. Atoms count as bonded within 1.22 times the sum of their covalent radii plus 0.1 Å, and hollows of different stacking aren't told apart. Wavenumbers are with the slab held still, so by the reduced mass the stretch of a bond to one of its atoms is too low, by up to about half where that atom is much the lighter. The layer is held still too, so the stretch of a heavy atom's bond to one of its light atoms can be several times too low. The layer's copies are spectators, and whatever the equation names is added to them. Every structure has that same count, which stay whole on the slab but are arranged anew, and its energy is taken against the layer alone, as its own search arranged it, which needn't be the lowest way. What is added can squeeze the spectators into the rest of a small cell, which can cost more than on a wide face at this coverage. Only a metal atom that is added, bare or in a complex, may bond to spectators, and not if one of its ligands is their like. Any other bond to one counts as another species, and so as another step. Whether such a layer would form, or last at a process's temperature, isn't tested here. Each reactant and product is at its lowest found, in a cell of its own with the whole layer. But MoO2I2* was sought by landing the free molecule, so a lower form may lie behind a barrier. A path may pass through such a form, and the values still count from the given one.", "the_layer_alone_in_rev-vdW-DF2": {"copies_by_their_bonds": {"C to 1 Mo; C to 3 Mo; H to 1 Mo (×3)": 4}}, "search": "The learned potential PET-MAD began 18 scans and 40 guesses with the bonds half made, tried tops in 64 further arrangements of the spectators, and refined the lowest. DFT tried 3 of its lowest paths, and a lower one may exist. Moves between sites, of the spectators too, are taken to be faster than the step.", "known_errors": ["Against 15 barriers of small molecules on Ru, Rh, Ir and NiAl, derived from measurements (three are those of functionals that match molecular beams, one of them RPBE), the mean absolute error was 0.41 eV (46% of the mean size) in rev-vdW-DF2, 0.50 (55%) in r²SCAN+rVV10, 0.35 (39%) in optB88-vdW and 0.16 (18%) in RPBE. On average rev-vdW-DF2 put the 7 from the gas 0.56 eV (77%) too low, the 5 splittings on the surface 0.29 eV (31%) too low and the 3 recombinations 0.28 eV (22%) too high. In rev-vdW-DF2, 29 differences between them of over 0.2 eV (0.87 on average) were 58% off, and 86% had the right sign. So rev-vdW-DF2 missed our pass mark (0.2 eV and 25%, with differences under 50% off and 85% right in sign). RPBE met it. Trends between faces are barely tested. No measured case had a halogen, a precursor or a large ligand, or was on Mo or a silicide.", "In all 26 whole reactions that were checked against tabulated enthalpies (of metal halides, carbonyls and RuO₄), all four methods put the way from the gaseous precursor to the film too far uphill, by a mean 1.6 to 1.9 eV a molecule (47% to 57% of the mean size). Their spread doesn't show this error, and how it's shared among the steps is unknown.", "That check is of clean faces. Among spectators only two values were checked, water's binding among O on Ru and CO's barrier to burning among O on Rh (with 0.44 of a layer, against the measured 0.5), and the mean absolute error was 0.18 eV (20% of the mean size) in rev-vdW-DF2, 0.33 (37%) in r²SCAN+rVV10, 0.18 (21%) in optB88-vdW and 0.27 (30%) in RPBE. These are too few for a pass.", "A lower arrangement may exist. A fragment that is no step's reactant has seldom had such a start.", "Of 161 random states and tops on covered faces, a search twice as long from another seed found one lower by over 0.1 eV for 29 (18%), by 1.12 eV at most, and only a higher one for 25. It found one for 1 of the 2 that had none.", "In 14 random cases with no spin in the narrower cells, VASP's r²SCAN+rVV10 gave the saddles' heights over their two ends within 0.008 eV of this program's on average (1.0% of their mean size), and 0.04 eV at worst."], "outcome": "The top is a saddle that was converged on DFT's forces, with a negative curvature along its mode. DFT relaxations from its two sides gave the structures before and after it. Those could stop at 0.05 eV/Å, so either may be a shelf and no true minimum.", "top_above_the_reactants_eV": {"covered": {"rev-vdW-DF2": 0.62, "r²SCAN+rVV10": 0.56, "optB88-vdW": 0.67, "RPBE": 0.58, "range": "0.11 eV, 18% of their mean size (0.11 eV without RPBE)"}, "clean": {"rev-vdW-DF2": 0.42, "r²SCAN+rVV10": 0.45, "optB88-vdW": 0.4, "RPBE": 0.38}}, "top_above_the_free_molecule_eV": {"covered": {"rev-vdW-DF2": -4.49, "r²SCAN+rVV10": -5.12, "optB88-vdW": -4.6, "RPBE": -1.97, "range": "3.15 eV, 78% of their mean size (0.63 eV without RPBE)", "signs": "agree"}, "clean": {"rev-vdW-DF2": -5.86, "r²SCAN+rVV10": -6.55, "optB88-vdW": -5.74, "RPBE": -3.64}}, "rise_of_the_top_from_the_clean_face_eV": {"rev-vdW-DF2": 1.37, "r²SCAN+rVV10": 1.43, "optB88-vdW": 1.15, "RPBE": 1.67, "range": "0.52 eV, 37% of their mean size (0.28 eV without RPBE)", "signs": "agree"}, "entrance": "PET-MAD pressed the molecule through the layer onto the slab and lifted it off in several ways, and DFT relaxed only the highest point of the lowest one or two, with the height of its centre held and springs that keep its bonds from stretching far, which can raise it. A point whose layer then moved by over 0.8 Å is passed over, so the easiest way in may be lower. It lay 5.5 Å from the slab, and at -0.66 eV against the free molecule in rev-vdW-DF2. So no clear barrier over the gas was seen, but the potential may hide one further in.", "rates": {"about": "By transition-state theory, at kT/h over the highest in free energy of the top and the two sides, with no tunnelling, diffusion or count of equivalent paths. Where two fragments meet, a constant is per site, and is to be multiplied by both coverages. The adsorbate's atoms vibrate harmonically on a rigid slab, with imaginary modes and those under 50 cm⁻¹ raised to that, which understates the entropy of what is loosely bound. They leave out the layer's own vibrations and the entropy of its arrangements. The products apart have no energy here, so no rise to them is counted.", "°C": [200, 300, 400], "forward": {"rev-vdW-DF2_zero_point_change_to_the_top_eV": -0.02, "rev-vdW-DF2_prefactor_over_the_top_at_300_°C_per_s": "3.3e+12", "log10_rate_constant_per_s": {"rev-vdW-DF2": [6.0, 7.2, 8.0], "r²SCAN+rVV10": [6.7, 7.7, 8.5], "optB88-vdW": [5.6, 6.8, 7.7], "RPBE": [6.5, 7.6, 8.3], "range": [1.1, 0.9, 0.8], "range_without_RPBE": [1.1, 0.9, 0.8]}}, "from_the_gas": {"about": "Of an ideal gas that is trapped at every collision, and then either leaves or takes this step, on 15 sites a nm². It assumes a free way to where the path begins, which may be a ready hole in the layer, so the real chance may be orders of magnitude lower.", "collisions_per_site_and_s_at_10_Pa": [4100.0, 3800.0, 3500.0], "log10_chance_per_collision_if_the_way_in_is_free": {"rev-vdW-DF2": [0.0, 0.0, 0.0], "r²SCAN+rVV10": [0.0, 0.0, 0.0], "optB88-vdW": [0.0, 0.0, 0.0], "RPBE": [0.0, 0.0, 0.0], "range": [0.0, 0.0, 0.0], "range_without_RPBE": [0.0, 0.0, 0.0]}}}, "in_rev-vdW-DF2": {"apart": {"MoO2I2*": "Mo to 4 Mo; I to 1 Mo; I to 2 Mo; O to 3 Mo (×2)"}, "along_the_path": {"before": {"eV_against_the_top_on_the_structures_mesh": -0.08, "parting_Mo1–O5_Å": 2.19, "bonded": "Mo to 4 Mo; I to 1 Mo; O to 2 Mo; O to 3 Mo"}, "top": {"eV_against_the_top_on_the_structures_mesh": 0.0, "parting_Mo1–O5_Å": 2.59, "bonded": "Mo to 5 Mo; I to 1 Mo; O to 2 Mo; O to 3 Mo"}, "after": {"eV_against_the_top_on_the_structures_mesh": -0.36, "parting_Mo1–O5_Å": 3.41, "bonded": "Mo to 4 Mo; I to 1 Mo; O to 2 Mo; O to 3 Mo"}}, "at_the_top": {"bonds_to_the_slab_Å": {"Mo1–Mo(s)": [2.33, 2.91, 3.19, 3.36, 3.4], "I3–Mo(s)": [2.83], "O4–Mo(s)": [2.12, 2.13], "O5–Mo(s)": [2.06, 2.09, 2.14]}, "own_bonds_Å": {"Mo1–I2": 2.73, "Mo1–I3": 2.75, "Mo1–O4": 1.93}, "bader_charge_e": -2.13, "bader_charges_e": {"Mo1": 0.95, "I2": -0.5, "I3": -0.39, "O4": -1.07, "O5": -1.11}, "work_function_eV": {"the_layer_alone": 3.19, "with_it": 4.11}, "wavenumbers_cm-1": "68i 28 51 60 91 96 145 166 228 247 280 352 397 444 569", "to_the_nearest_spectators_Å": ["I3–H(l) 2.79", "I2–H(l) 2.80", "I3–H(l) 3.10"], "structure_Å": "Mo1 0.00 0.00 1.97; I2 -1.31 -1.21 4.03; I3 2.35 -1.19 2.79; O4 0.39 1.86 1.64; O5 -2.32 0.92 1.27; Mo(s) 1.68 1.79 -0.05; Mo(s) 2.60 -0.78 0.00; Mo(s) -2.69 -0.66 0.00; Mo(s) -0.98 1.93 0.03; Mo(s) -0.08 -0.91 -0.18; Mo(s) -3.75 1.84 -0.01; H(l) 3.82 1.16 3.13; H(l) -3.71 -2.12 2.91; H(l) 4.21 -3.60 2.25"}}, "doubts": ["Some of these results are doubtful; see the notes after them."], "notes_on_the_results": {"doubts": ["On PET-MAD 109 of 112 starts of MoO2I2* on the clean face broke up, so it may split as it lands. Its state is only the lowest that stayed whole."]}, "run_times": ["a search for a fragment's layers with the learned potential PET-MAD (141 atoms): 2,968 s on 16 vCPUs (AMD EPYC).", "anneals by molecular dynamics, and relaxations with a learned potential, and not DFT (92 atoms): 131 s on one shared H100.", "relaxations with a learned potential, and not DFT (92 atoms): 2 s on one shared H100.", "rev-vdW-DF2 relaxation of a slab in our DFT code, 5 runs (92 atoms): 65 to 217 s each on 16 vCPUs (AMD EPYC, Intel Xeon).", "rev-vdW-DF2 single point on a slab in our DFT code, with a search for lower electronic states, 3 runs (92 to 97 atoms): 41 to 1,242 s each on 16 vCPUs (AMD EPYC, Intel Xeon).", "a search for a fragment's poses with the learned potential PET-MAD (69 atoms): 658 s on 16 vCPUs (AMD EPYC).", "a search for a step's saddles with the learned potential PET-MAD, 2 runs (69 to 97 atoms): 846 to 2,205 s each on 16 vCPUs (AMD EPYC).", "a search for a fragment's poses among spectators with the learned potential PET-MAD (97 atoms): 854 s on 16 vCPUs (AMD EPYC).", "rev-vdW-DF2 search for a saddle and its ends in our DFT code, with the learned potential PET-MAD choosing the steps (97 atoms): 1,671 s on 16 vCPUs (Intel Xeon).", "r²SCAN+rVV10 single point on a slab in our DFT code, with a search for lower electronic states, 2 runs (92 to 97 atoms): 171 to 334 s each on 16 vCPUs (AMD EPYC, Intel Xeon).", "optB88-vdW single point on a slab in our DFT code, with a search for lower electronic states, 2 runs (92 to 97 atoms): 62 to 249 s each on 16 vCPUs (AMD EPYC, Intel Xeon).", "RPBE single point on a slab in our DFT code, with a search for lower electronic states, 2 runs (92 to 97 atoms): 38 to 160 s each on 16 vCPUs (AMD EPYC, Intel Xeon).", "rev-vdW-DF2 force constants of an adsorbate by finite differences in our DFT code (97 atoms): 411 s on 16 vCPUs (AMD EPYC)."]}